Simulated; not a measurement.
{"formula": "NaTiI4", "space_group": "P2/m", "property": "refractive index and optical absorption", "method": {"name": "r²SCAN+U+rVV10 by independent particles, moved to HSE06's gap, without excitons, local fields, phonons or spin–orbit coupling", "program": "dft", "known_error": "We have no test on magnets, and in our tests on 54 other crystals with direct gaps over 1.2 eV, it missed the refractive index measured below the gap by 3% on average."}, "notes": ["In a magnet one shift for all transitions is crude, and those within an ion's own shell, which colour many such crystals, are missing. Local fields would lower the index and the absorption most for light polarised perpendicular to its layers. In our tests on four layered semiconductors, that index less the one within the layers was 0.2 to 0.6 too high, so a large birefringence may be half the real one, and a small one many times too small or of the wrong sign. If p, d or f levels of I form a band edge, spin–orbit coupling mixes them, which can brighten a weak or forbidden transition, though not one that parity forbids.", "Spin–orbit coupling, which is left out, narrows the band gap by an estimated 0.31 eV, and may move the onsets by as much. A solar cell's efficiency could be far from this one.", "HSE06 can hold up moments and open a false gap in a compound that is really a metal, as many with one d electron or a mixed valence are.", "The onsets share the error of HSE06's gap. In our tests on 44 magnetic insulators of 3d metals, HSE06 missed the measured gap, mostly an edge of absorption, by 0.7 eV on average, and was usually too wide.", "Coordinates of k are in the reciprocal axes of the conventional cell.", "The remaining notes are on the crystal's structure and ground state.", "In our tests on five chlorides and bromides, the gap in r²SCAN with a U was up to 1.5 eV too narrow.", "With spin–orbit coupling a gap in r²SCAN+U+rVV10 is usually too narrow, so it needn't be nearer the real one than the gap without.", "r²SCAN+U+rVV10 can choose the wrong magnetic order, or give one to a crystal that really has none.", "A U can give moments to a compound with one d electron that really has none, as it does the metal SrVO₃, and VO₂, whose ions really pair."], "caution": "The crystal's structure or ground state is in some doubt; see the notes after the results.", "values": {"refractive_index_at_long_wavelengths": 2.16, "electronic_permittivity": 4.66, "refractive_index_at_589_nm": 2.34, "refractive_index_at_589_nm_by_polarisation": {"at 39° from c": 2.2, "along b": 2.33, "at 41° from a": 2.49}, "birefringence_at_long_wavelengths": 0.174, "birefringence_at_589_nm": 0.287, "abbe_number": null, "onset_of_direct_absorption_at_1_per_μm_eV": 2.58, "onset_above_band_gap_eV": 0.17, "onset_of_direct_absorption_at_10_per_μm_eV": 2.7, "direct_absorption_at_589_nm_per_μm": 0, "efficiency_of_an_ideal_solar_cell_0.5_μm_thick_by_direct_absorption_percent": 10.0}, "structure": {"cell": {"a": 7.56, "b": 4.207, "c": 6.747, "beta": 91.91}, "sites": [["Na", "1a", 0, 0, 0], ["Ti", "1e", 0.5, 0.5, 0], ["I", "2m", 0.3568, 0, 0.2391], ["I", "2n", 0.1999, 0.5, 0.7478]], "relaxed_in": "r²SCAN+U+rVV10 (U = 1.4 eV on Ti)", "starting_structure": "a calculated one from the Alexandria database"}, "ground_state": {"method": "r²SCAN+U+rVV10", "program": "dft", "energy_above_hull_meV_per_atom": 20, "magnetic_order": "ferromagnetic", "kind_of_order_is_decided_in_this_method": false}, "notes_on_the_results": {"notes": ["Every transition is moved up by 0.75 eV, which makes the least direct gap 2.58 eV, as in HSE06. The band gap in HSE06 is 2.41 eV, and without phonons nothing is absorbed between the two.", "The transition across r²SCAN+U+rVV10's least direct gap, at a point near k = (0.36, 0.24, −0.27), is weak: its Kane energy 2|p|²/m is 0.11 eV, as a mean over polarisations. The first transition at that point whose mean Kane energy is 1 eV or more lies 2.12 eV higher.", "The polarisations' onsets lie close together: their spread, from where one reaches 1 per μm to where all do, is 0.08 eV.", "Up to 10 eV, the mean ε₂, smoothed by 0.1 eV, has peaks of 3.6 at 3.6 eV, 3.7 at 4.6 eV and 6.4 at 9.0 eV.", "The mean index rises by 0.3119 from 656 to 486 nm, for an Abbe number of 4.3, which doesn't count, since the crystal absorbs at or near those wavelengths.", "Sunlight (AM1.5G) offers 7.4 mA/cm² above the band gap of 2.41 eV, of which a film 500 nm thick on a mirror, with no reflection at its front, absorbs 5.2 by direct transitions. With only the radiative loss of a perfect absorber with that gap, a film's efficiency would be 10.0%.", "The remaining notes are on the crystal's structure and ground state.", "The crystal's relaxation moved far from the starting structure.", "The magnetic order is undecided, since the lowest states are too close to rank with confidence."]}, "run_times": {"this_property": ["HSE06 single point with band energies (6 atoms, 45 k-points, bands at 13 k-points, spin-polarised): 45 s on 16 vCPUs (Intel Xeon).", "r²SCAN+U+rVV10 single point with independent-particle optics (6 atoms, 200 k-points, 100-point k-mesh for the optics, 87 bands, k·p interpolation between the k-points, spin-polarised): 41 s on 16 vCPUs (Intel Xeon).", "r²SCAN+U+rVV10 single point with independent-particle optics (6 atoms, 200 k-points, 1 k-point for the optics, 18 empty bands, spin-polarised): 40 s on 16 vCPUs (Intel Xeon).", "Together these used 34 vCPU-minutes."]}}